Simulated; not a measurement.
{"formula": "BiSb3Se6", "space_group": "P2_1/m", "property": "refractive index and optical absorption", "method": {"name": "r²SCAN with spin–orbit coupling, by independent particles, with the shift that would give HSE06's gap without the coupling, and without excitons, local fields or phonons", "program": "dft", "known_error": "In our tests it missed 15 measured gaps of compounds of Tl, Pb or Bi by 0.4 eV on average, mostly too low, and eight refractive indices were 4% too high."}, "notes": ["Each transition is smeared by 0.1 eV, which limits how well an onset is placed.", "The remaining notes are on the crystal's structure and ground state.", "The ground state's band edges weren't searched for again with spin–orbit coupling, so its gap with that may be too wide. The ground state's two gaps alone don't show whether spin–orbit coupling has inverted the bands.", "Without spin–orbit coupling, the gap in r²SCAN+rVV10 of a compound of Pb, Bi or Po can be far wider than the real one, as it is in PbTe and Bi₂Te₃.", "With spin–orbit coupling a gap in r²SCAN+rVV10 is usually too narrow, unless the bands are inverted, so it needn't be nearer the real one than the gap without."], "structure": {"cell": {"a": 11.912, "b": 4.034, "c": 12.282, "beta": 105.68}, "sites": [["Bi", "2e", 0.1757, 0.25, 0.4963], ["Sb", "2e", 0.3521, 0.25, 0.9323], ["Sb", "2e", 0.5865, 0.25, 0.6448], ["Sb", "2e", 0.9426, 0.25, 0.1678], ["Se", "2e", 0.1313, 0.25, 0.9836], ["Se", "2e", 0.2521, 0.25, 0.2946], ["Se", "2e", 0.5859, 0.25, 0.9066], ["Se", "2e", 0.6128, 0.25, 0.4397], ["Se", "2e", 0.7589, 0.25, 0.2428], ["Se", "2e", 0.975, 0.25, 0.6204]], "relaxed_in": "r²SCAN+rVV10", "starting_structure": "a calculated one from the Alexandria database"}, "values": {"refractive_index_at_long_wavelengths": 4.16, "electronic_permittivity": 17.3, "refractive_index_at_589_nm": 4.82, "refractive_index_at_589_nm_by_polarisation": {"at 3° from c": 4.4, "along b": 5.04, "nearly perpendicular to the bc plane": 5.04}, "birefringence_at_long_wavelengths": 0.597, "birefringence_at_589_nm": 0.644, "abbe_number": null, "onset_of_direct_absorption_at_1_per_μm_eV": 0.85, "onset_above_band_gap_eV": 0.27, "onset_of_direct_absorption_at_10_per_μm_eV": 1.37, "direct_absorption_at_589_nm_per_μm": 39, "efficiency_of_an_ideal_solar_cell_0.5_μm_thick_by_direct_absorption_percent": 15.0}, "ground_state": {"method": "r²SCAN+rVV10", "program": "dft", "energy_above_hull_meV_per_atom": 23, "magnetic_order": "none"}, "notes_on_the_results": {"notes": ["Every transition is moved up by 0.23 eV, which without the coupling would make the least direct gap 1.08 eV, as in HSE06. The coupling narrows r²SCAN's least direct gap by 0.29 eV, to 0.56 eV, which the shift makes 0.79 eV. It narrows r²SCAN's band gap by 0.25 eV, and the same change turns the 0.83 eV in HSE06 into 0.58 eV.", "Some polarisation reaches 1 per μm at 0.82 eV, and at 0.90 eV all of them do, a spread of 0.08 eV. The first polarisation lies along b and the last at 26° from a, 90° apart.", "Up to 8 eV, the mean ε₂, smoothed, has a peak of 23 at 3.0 eV.", "Light of 589 nm lies above the direct gap, so the index there is the real part of a complex one, which we haven't tested and which can change fast with the wavelength. The mean index doesn't rise from 656 nm to 486, where it is 4.97 and 4.34, so it has no Abbe number.", "Sunlight (AM1.5G) offers 63.4 mA/cm² above the band gap of 0.58 eV, of which a film 500 nm thick on a mirror, with no reflection at its front, absorbs 53.1 by direct transitions. With only the radiative loss of a perfect absorber with that gap, a film's efficiency would be 15.0%.", "Without the coupling, by the same functional and shift, absorption would reach 1 per μm at 1.14 eV, which is 0.31 eV above its band gap of 0.83 eV; the spread between polarisations would be 0.10 eV; at 589 nm the absorption would be 24 per μm and the index 5.11; a film's efficiency would be 21.2%."]}, "run_times": {"this_property": ["r²SCAN single point, 2 runs (20 atoms): 9 s (18 k-points) and 41 s (72 k-points) on 4 vCPUs.", "r²SCAN single point with band energies, 2 runs (20 atoms, 48 k-points): 61 s (bands at 26 k-points) and 90 s (bands at 101 k-points) on 4 vCPUs (Intel Xeon 6975P-C).", "r²SCAN single point with band energies (20 atoms, 48 k-points, bands at 53 k-points): 3 s on one H100 GPU.", "HSE06 single point with band energies (20 atoms, 36 k-points, bands at 8 k-points): 1.9 min on 32 vCPUs (AMD EPYC).", "r²SCAN+SOC single point with band energies (20 atoms, 36 k-points, with a search for the band edges over many further k-points): 58 s on 16 vCPUs (AMD EPYC).", "r²SCAN+SOC ground state and band symmetries (20 atoms, 48 k-points): 7.0 min on 16 vCPUs (AMD EPYC).", "r²SCAN+SOC single point with independent-particle optics (20 atoms, 36 k-points, 288-point k-mesh for the optics, 202 empty bands): 51 min on 32 vCPUs (AMD EPYC).", "r²SCAN single point with independent-particle optics, 2 runs (20 atoms, 101 empty bands): 3.4 min (36 k-points, 288-point k-mesh for the optics) and 11 min (56 k-points) on 16 vCPUs (AMD EPYC).", "Together these used 34 vCPU-hours and 3 s of an H100."]}}